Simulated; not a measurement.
{"formula": "Cu3Au", "space_group": "Pm-3m", "property": "the elastic constants, and the bulk, shear and Young's moduli", "method": {"name": "small strains, starting from the crystal as relaxed in RPBE", "program": "our DFT code", "run_in": "RPBE", "as_run": ["Our DFT code strained the relaxed crystal, in RPBE."], "in_general": "The cell is strained slightly along each independent direction, its atoms are relaxed, and the elastic constants are read from the stresses, in the ground state's own method and magnetic order. The moduli are Hill's means for a dense polycrystal at 0 K. They say how a perfect crystal gives at first, and nothing of when it yields or breaks. Our DFT code, VASP or ABINIT gives the forces and stresses, and our own scripts fit the constants to them. Outside our DFT code they also relax the atoms, and they correct VASP's stress for its cutoff."}, "notes": ["Our DFT code strained the relaxed crystal, in RPBE."], "values": {"bulk_modulus_in_GPa": 125, "shear_modulus_in_GPa": 41, "Young's_modulus_in_GPa": 111}, "structure": {"cell": {"a": 3.822}, "sites": [["Cu", "3c", 0, 0.5, 0.5], ["Au", "1a", 0, 0, 0]], "relaxed_in": "RPBE", "starting_structure": "a measured one from the Crystallography Open Database"}, "notes_on_the_results": {"notes": ["Elastic constants in GPa (atoms relaxed under strains of about 2%): C₁₁ = 156, C₁₂ = 109, C₄₄ = 59.1.", "A polycrystal, by Hill's mean: bulk modulus 125 GPa, shear modulus 40.9 GPa, Young's modulus 111 GPa, Poisson's ratio 0.35."]}, "run_times": {"this_calculation": ["Our DFT code, RPBE relaxation in a fixed cell for the elastic constants, 2 runs (4 atoms, 19×19×19 k-mesh, 1 step): 7 to 10 s each on 16 vCPUs (AMD EPYC)."]}}